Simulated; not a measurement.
{"formula": "NaBa3Ir2O9", "space_group": "P6_3/mmc", "property": "effective masses", "method": {"name": "r²SCAN without spin–orbit coupling or phonons, as the bare bands' conductivity masses, averaged over each edge's carriers at 300 K", "program": "The DFT code and BoltzTraP2 26.3.1"}, "notes": ["A carrier's mass is the harmonic mean over directions.", "The distance to the next band is the least at one k-point, among the states within 0.1 eV of the edge.", "Spin–orbit coupling on its heavy atoms can change the masses markedly.", "The moments are held in their order, which a real crystal may have lost at 300 K. Another order, even of nearly the same energy, can halve or double a heavy mass.", "The remaining notes are on the crystal's structure and ground state.", "The ground state's two gaps alone don't show whether spin–orbit coupling has inverted the bands.", "With spin–orbit coupling a gap in r²SCAN is usually too narrow, unless the bands are inverted, so it needn't be nearer the real one than the gap without.", "The magnetic orders were compared without spin–orbit coupling, which is strong on Ir, and can change which is lowest.", "r²SCAN can choose the wrong magnetic order, or give one to a crystal that really has none."], "caution": "Some of these results are doubtful; see the notes after them.", "structure": {"cell": {"a": 5.9, "c": 14.389}, "sites": [["Na", "2a", 0, 0, 0], ["Ba", "2b", 0, 0, 0.25], ["Ba", "4f", "1/3", "2/3", 0.0888], ["Ir", "4f", "1/3", "2/3", 0.6594], ["O", "6h", 0.5111, 0.0222, 0.25], ["O", "12k", 0.1784, 0.3568, 0.5894]], "relaxed_in": "r²SCAN", "starting_structure": "a measured one from the Crystallography Open Database"}, "values": {"electron_mass_mₑ": 10, "electron_masses_by_direction_mₑ": {"in the ab plane": 7.4, "along c": 47}, "electron_density_of_states_mass_mₑ": 12, "effective_density_of_conduction_states_at_300_K_per_cm3": 1e+21, "conduction_bottom_at": "L", "distance_to_the_next_conduction_band_of_its_spin_eV": 0.0, "hole_mass_mₑ": 4.2, "hole_masses_by_direction_mₑ": {"in the ab plane": 3.1, "along c": 15}, "hole_density_of_states_mass_mₑ": 4.7, "effective_density_of_valence_states_at_300_K_per_cm3": 2.6e+20, "valence_top_at": "K", "distance_to_the_next_valence_band_of_its_spin_eV": 0.16}, "ground_state": {"method": "r²SCAN", "program": "dft", "energy_above_hull_meV_per_atom": 0, "magnetic_order": "antiferromagnetic", "kind_of_order_is_decided_in_this_method": false}, "notes_on_the_results": {"notes": ["HSE06 puts the conduction bottom at M, so the electrons' masses may differ from these.", "The gap of these bands, 0.33 eV, is well under HSE06's, 1.06, but HSE06 can overstate the gaps of such compounds, so either may be the nearer.", "The real crystal may be a metal, without these band edges.", "The remaining notes are on the crystal's structure and ground state.", "The magnetic order is undecided, since the states that were compared may fill their orbitals differently.", "Against the structure on which the magnetic orders were first compared, the lowest one's relaxation shifts atoms by up to 0.06 Å.", "Without a U, the gap in r²SCAN of a compound with moments on an open d shell can be several times too narrow."], "on_the_method": {"known_error": "We have no test on magnets or on bands as narrow as its electrons' and holes', whose masses depend strongly on the functional, and whose real carriers often hop as small polarons."}}, "run_times": {"this_property": ["r²SCAN single point with band energies, 4 runs (30 atoms, 147 k-points, spin-polarised): from 36 s (bands at 16 k-points) to 4.7 min (bands at 320 k-points) on 16 vCPUs, summing to 11 min.", "BoltzTraP2, band interpolation and Boltzmann transport (30 atoms, 14 bands, 72 irreducible k-points): 7 s on 4 vCPUs (AMD EPYC).", "Together these used 2.8 vCPU-hours."]}}